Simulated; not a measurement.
{"formula": "Y2Pt4Ga3Sn", "space_group": "P-4m2", "property": "plasma frequency and Fermi velocity", "method": {"name": "r²SCAN", "program": "The DFT code and BoltzTraP2 26.3.1", "known_error": "In our tests on 28 metals, its plasma frequencies missed the measured ones by 13% in the median and were mostly too high, most of all in the magnets Fe and FeSn, at 1.7 and 2.6 times the measured."}, "notes": ["BoltzTraP2 interpolated the bands from 276 irreducible k-points. The sums over the Fermi surface are at 300 K, without spin–orbit coupling. The plasma frequency is Drude's, unscreened. All electrons are taken to have one mean free path λ, which isn't calculated. Correlations that make electrons heavier are left out."], "values": {"plasma_frequency_eV": 4.31, "rms_fermi_velocity_1e5_m_per_s": 6.36, "resistivity_times_mean_free_path_1e-16_ohm_m2": 17.2, "lowest_plasma_frequency_eV": 3.52, "highest_plasma_frequency_eV": 4.65, "resistivity_times_mean_free_path_along_best_axis_1e-16_ohm_m2": 14.3, "resistivity_times_mean_free_path_along_worst_axis_1e-16_ohm_m2": 28.9}, "structure": {"cell": {"a": 4.127, "c": 11.122}, "sites": [["Y", "2g", 0, 0.5, 0.2437], ["Pt", "1a", 0, 0, 0], ["Pt", "1b", 0.5, 0.5, 0], ["Pt", "2g", 0, 0.5, 0.6514], ["Ga", "1c", 0.5, 0.5, 0.5], ["Ga", "2g", 0, 0.5, 0.8695], ["Sn", "1d", 0, 0, 0.5]], "relaxed_in": "r²SCAN", "starting_structure": "a calculated one from the Alexandria database"}, "ground_state": {"method": "r²SCAN", "program": "dft", "energy_above_hull_meV_per_atom": 31, "magnetic_order": "none"}, "notes_on_the_results": {"notes": ["The plasma frequency is 4.65 eV in the ab plane and 3.52 along c, with a root mean square of 4.31. On their own k-mesh, these sums have 0.33 states per eV and atom at the Fermi level.", "The resistivity times λ is 14.3 × 10⁻¹⁶ Ω m² in the ab plane and 28.9 along c, with a harmonic mean of 17.2."]}, "run_times": {"this_property": ["r²SCAN single point with band energies (10 atoms, 256 k-points, bands at 50 k-points): 20 s on 4 vCPUs (AMD EPYC).", "r²SCAN single point with band energies, 4 runs (10 atoms, 256 k-points): from 11 s (bands at 115 k-points) to 30 s (bands at 320 k-points) on 16 vCPUs (AMD EPYC), summing to 86 s.", "BoltzTraP2, band interpolation and Boltzmann transport, 3 runs (10 atoms, 9 bands): from 5 s (50 irreducible k-points) to 6 s (276 irreducible k-points) on 4 vCPUs (Intel Xeon), summing to 17 s.", "Together these used 25 vCPU-minutes."]}}